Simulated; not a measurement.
{"material": "amorphous Ta₀.₈Si₀.₂O₂.₄ on GaN", "family": "amorphous insulators on GaN and silicon carbide", "design": {"channel": "GaN", "host": "Ta", "guest": "Si", "share": 0.2, "nitrogen": 0}, "what": "band alignment of amorphous Ta₀.₈Si₀.₂O₂.₄ on GaN(0001)", "method": "The line-up is the mean of 10 stacks in r²SCAN, and the insulator's edges are the median of 6 vibrating cells in dielectric-dependent PBE0. All were quenched with the learned potential PET-MAD. The channel's edges are HSE06's, with spin–orbit coupling. The code is our DFT code, but for the channel's lattice and spin–orbit shift and the permittivity, which are VASP's. The interfaces are abrupt, with no interlayer. A stack has a gap if r²SCAN gives it over 0.3 eV at its one k-point. The others are averaged in, and the barriers are unsound if they are the majority. The optical permittivity is from r²SCAN in VASP.", "check_against_measurements": {"summary": "Barriers for holes were compared with 18 photoemission values from three groups, mostly of simple oxides on GaN. A change of insulator within one group's values was 0.63 eV off, against 1.03 eV for predicting no change, but among the metal oxides alone it was hardly better than predicting no change. Barriers for electrons failed the same check (1.6 eV off, no better than no change), and oxynitrides, the interface's own dipole and the other properties are unchecked.", "properties": {"barrier for holes": {"bar": "missed, with an error in a change of 0.63 eV, where 0.5 was allowed and predicting no change gives 1.03", "least_change_taken_as_resolved": "0.65 eV"}}, "failed": {"barrier for electrons": "an error in a change of 1.63 eV, against a bar of 0.50 and 1.60 for predicting no change"}}, "known_limit": "Against 12 measured cases on GaN and SiC, ten of this method's conduction edges were within about 0.8 eV, as often high as low. MgO's was about 3 eV too low, and that of an oxide of Al and Ti 1.5 eV too high. So a change in the barrier for electrons between insulators was no better than predicting none.", "caveats": ["By our own rule, a cell is partly crystallised if its cations' strongest Bragg peak is over half a perfect crystal's. Glassy ones have 0.15 to 0.4 of it, and some lie between.", "The hybrid's gaps of these glasses can miss those of real films by about 2 eV either way. Silica's is 9.9 eV against a measured 8.9 (Afanas'ev and Stesmans, 2000), and MgO's barriers on GaN are 2.3 eV for holes and 0.1 for electrons, against a measured 1.2 and 2.8 (Supardan and colleagues, 2019)."], "against_photoemission": "This very pair wasn't compared. In the check's Ta₂O₅ on GaN, the insulator's conduction edge over the channel's valence edge is 0.78 eV above one group's measured value, and the barrier for holes is 0.44 eV above one group's measured value. This design may miss by another amount.", "percent_of_stacks_with_a_gap": 100.0, "channel_gap_ev": 3.154, "values": {"electron_barrier_ev": 1.344, "hole_barrier_ev": 1.556, "insulator_gap_ev": 6.054, "density_g_cm3": 5.879, "optical_permittivity": 3.492}, "standard_errors_of_sampling": {"electron_barrier_ev": 0.114, "hole_barrier_ev": 0.079, "insulator_gap_ev": 0.09, "density_g_cm3": 0.1, "optical_permittivity": 0.065}, "partly_crystallised_but_counted_with_the_rest": {"stacks": "0 of 10", "cells_of_the_glass": "0 of 6"}, "definitions": "The barrier for holes is the channel's valence edge less the insulator's, and that for electrons is the insulator's conduction edge less the channel's. By our own rule, the glass's valence edge passes over one filled level for every 20 anions, which in oxides usually puts it 0.2 to 0.7 eV under the highest, and with nitrogen can put it further. Its conduction edge passes over up to as many empty levels that are spread over fewer than ten atoms.", "run_times": ["r²SCAN and HSE06 on the channel's crystal in our DFT code (4 atoms): 11 s on 16 vCPUs (Intel Xeon).", "melt, quench and vibrations of the glass with PET-MAD, 6 runs (102 atoms): 1,055 to 2,287 s each on 4 vCPUs (AMD EPYC, Intel Xeon).", "r²SCAN relaxation of the glass in our DFT code, 6 runs (102 atoms): 179 to 364 s each on 16 vCPUs (AMD EPYC, Intel Xeon).", "levels of the glass in our DFT code, once with HSE06 and twice with dielectric-dependent PBE0, 6 runs (102 atoms): 189 to 661 s each on 16 vCPUs (AMD EPYC, Intel Xeon).", "melt and quench of the insulator on the channel with PET-MAD, 10 runs (279 atoms): 1,370 to 1,750 s each on 16 vCPUs (AMD EPYC).", "r²SCAN relaxation of the stack in our DFT code, 10 runs (369 atoms): 388 to 799 s each on 16 vCPUs (AMD EPYC, Intel Xeon)."]}